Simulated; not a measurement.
{"formula": "Mo2Cr3B2", "space_group": "C2/m", "property": "magnetocrystalline anisotropy and orbital moments", "method": {"name": "r²SCAN with spin–orbit coupling, in the projected form, by second variation, summed by tetrahedra, without the spins' canting", "program": "dft", "known_error": "On 20 ferromagnetic metals in our tests, given their measured structures and orders, it had the measured easy direction for 16 and the anisotropy constant within a factor of two for 10, but another order can reverse its sign. r²SCAN has no unique form for spins that can tilt. On 60 random magnets with small cells, in the DFT code but with smearing, older PAW data and coarser k-meshes, the spin–orbit part in its multicollinear form, which we trust less, differed from the projected form's by a median of 21%, and had the other sign for 6."}, "notes": ["The anisotropy is for 0 K, and includes the dipolar energy. We haven't tested the orbital moments against measurements.", "The remaining notes are on the crystal's structure and ground state.", "r²SCAN puts the magnetic metals Cr, Fe and Co too low in energy beside many of their compounds, so one that has been made can seem unstable, most of all where that element is among its competing phases.", "r²SCAN can give a metal moments that are too large, or that the real one lacks, and can choose the wrong order."], "values": {"anisotropy_constant_MJ_per_m3": 0.32, "anisotropy_energy_meV_per_magnetic_atom": 0.051, "easy_axis": "[0.07 0 1]", "hard_axis": "[1 0 0.05]", "direction_is_clear_of_the_k_point_error": true, "orbital_moments_μB": {"spins along [0.07 0 1]": {"Mo": 0.003, "Cr1": -0.003, "Cr2": 0.004}, "spins along b": {"Mo": 0.003, "Cr1": 0.001, "Cr2": 0.004}}}, "structure": {"cell": {"a": 8.669, "b": 3.049, "c": 5.861, "beta": 97.54}, "sites": [["Mo", "4i", 0.3667, 0, 0.6371], ["Cr", "2a", 0, 0, 0], ["Cr", "4i", 0.32, 0, 0.1434], ["B", "4i", 0.071, 0, 0.6303]], "relaxed_in": "r²SCAN", "starting_structure": "a calculated one from the Alexandria database"}, "ground_state": {"method": "r²SCAN", "program": "dft", "energy_above_hull_meV_per_atom": 74, "magnetic_order": "antiferromagnetic"}, "notes_on_the_results": {"notes": ["In the calculated order, spins are opposed in all of the Cr1–Cr2 pairs at 2.41 Å and in all of the Cr2–Cr2 pairs at 2.47 Å. An element's sites are numbered as they come in the structure. The real crystal's pattern can be another.", "Spin–orbit coupling is added to the collinear state by second variation. In r²SCAN the spin moments within atomic spheres are Mo ±0.19, Cr1 ±1.42, Cr2 ±1.23, B ±0.03 μB.", "The easiest direction is [0.07 0 1]. Spins along b cost 0.051 meV per magnetic atom more, and along [1 0 0.05], the hardest, 0.064. The barrier between the first two is K = 0.321 MJ/m³, to within about 0.020 from the k-points and how they are summed.", "In meV per magnetic atom, the energy along b less that along [0.07 0 1] is made of +0.047 from spin–orbit coupling in second variation with smearing, +0.004 from removing the smearing and +0.001 from the dipolar fields between the atoms (without a sample's shape). Half the change in each element's spin–orbit energy is Mo +0.050, Cr −0.006, B +0.000. That splits what two elements cause together equally between them, and would add up to the first part if second order were exact.", "Orbital moments are means over a site's atoms, projected on orthogonalised (Löwdin) atomic orbitals, in second variation, and positive where parallel to the atom's spin.", "The dipolar part is summed over the spin density of the run without spin–orbit coupling. It leaves out each atom's field on itself, taking an atom to be all the points that lie nearest to it. With touching spheres as the atoms, it would be +0.002 meV per magnetic atom, in place of +0.001.", "In its projected form, r²SCAN sees the spin density only along the direction that is being tested, so a tilt of the spins away from that direction has no exchange field. Symmetry lets the spins cant when they lie along some of these directions. The projected form leaves out the energy of that canting, which can exceed the whole anisotropy, and reverse its sign.", "The finest k-mesh has 2,016 points. The directions' energies are summed on it by tetrahedra, which have no smearing but converge more slowly with the k-mesh. The density, the spin and orbital moments and the elements' shares have a Gaussian smearing of 0.1 eV. The PAW data and the cutoff, of 528 eV, are the defaults of the DFT code."]}, "run_times": {"this_property": ["r²SCAN single point (14 atoms, 252 k-points, spin-polarised): 34 s on 8 vCPUs (Intel Xeon).", "NumPy and SciPy, dipolar sum over the spin density: 6 s on 8 vCPUs (Intel Xeon).", "r²SCAN single point with force-theorem magnetic anisotropy, continued from the converged state (14 atoms, 252 k-points, 2,016-point k-mesh for the non-self-consistent bands, spin-polarised): 9.2 min on 8 vCPUs (Intel Xeon).", "Together these used 79 vCPU-minutes."]}}